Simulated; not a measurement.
{"formula": "C10H14Cl4N4Zn", "space_group": "C2/c", "property": "relaxed structure and formation energy", "method": {"name": "r²SCAN+rVV10", "program": "dft", "known_error": "On molecular and organic crystals with hydrogen in our tests, none with a Hubbard U, it put 14 formation energies 0.1 eV per atom below their measured enthalpies, and made volumes 5% too small, on average. Its competing phases and elements may have used any of our builds. Put on one zero, their energies agreed within 0.13 meV per atom in nine of ten, but about one magnetic run in fifty ended in another state."}, "notes": ["The hull is built from a list of measured and predicted phases of these elements, in the same method. Most of those were relaxed by a learned potential and then loosely by DFT, which in a few left the potential's cell as it was.", "The formation energy leaves out zero-point energy, which matters with so much hydrogen, and in our tests those of compounds rich in N–H bonds lay 0.06 to 0.19 eV per atom below their measured enthalpies.", "The cohesive energy is relative to free atoms, and not to free molecules.", "An organic compound can lie far above the hull and still keep, since its bonds change only over high barriers.", "The groups are judged by their atoms' distances, and leave out bonds to metals.", "A label such as C1 counts that element's sites, in the structure's order.", "The formation energy is relative to hcp Zn, graphite, N₂ molecules, H₂ molecules and Cl₂ molecules.", "Our list of phases has no other structure of this formula, so none was compared.", "In a crystal of molecules, the gap in r²SCAN+rVV10 was typically 35 to 45% narrower than by G₀W₀ in our tests."], "values": {"formation_energy_eV_per_atom": -0.348, "energy_above_hull_meV_per_atom": 166, "cohesive_energy_eV_per_atom": 4.47, "band_gap_eV": 3.21, "gap_is_direct": false, "least_direct_gap_eV": 3.3, "density_g_per_cm3": 1.76, "volume_Å3_per_atom": 11.38, "magnetic_order": "none", "covalent_groups_of_non_metals_per_formula_unit": {"C5H7N2": 2}, "dimensions_of_bonding": 0, "is_polar": false, "nearest_neighbours_Å": {"N–H": 1.02, "C–H": 1.08, "C–N": 1.33, "H–Cl": 2.25, "Zn–Cl": 2.26}, "neighbours": {"Zn": "4 Cl (2 at 2.26 and 2 at 2.27 Å) [ZnCl₄ tetrahedron, angles 103 to 116°]", "C1, C2 and C3": "1 H at 1.08 Å and 2 C at 1.36 to 1.41 Å (C–C–C 118 to 121°)", "C4": "2 N at 1.33 and 1.36 Å and 1 C at 1.41 Å", "C5": "1 H at 1.08 Å, 1 N at 1.36 Å and 1 C at 1.36 Å (N–C–C 120°)", "N1": "2 H at 1.02 Å (120° apart) and 1 C at 1.33 Å", "N2": "1 H at 1.02 Å and 2 C at 1.36 Å (C–N–C 123°)", "H1": "1 N at 1.02 Å, facing 1 Cl at 2.25 Å (N–H···Cl 170°)", "H2, H3, H4 and H7": "1 C at 1.08 Å", "H5 and H6": "1 N at 1.02 Å, facing 1 Cl at 2.26 to 2.47 Å (N–H···Cl 136 to 165°)", "Cl1 and Cl2": "1 H at 2.25 to 2.26 Å (bonded to another atom) and 1 Zn at 2.26 to 2.27 Å"}, "lowest_mixture_of_other_formulas": [{"formula": "NH4Cl", "space_group": "P-43m", "share_of_atoms": 0.364, "formation_energy_eV_per_atom": -0.706, "structure_is_from": "the Materials Project"}, {"formula": "Zn(NH3)2Cl2", "space_group": "Ima2", "share_of_atoms": 0.333, "formation_energy_eV_per_atom": -0.771, "structure_is_by_analogy": true}, {"formula": "C", "share_of_atoms": 0.303}], "energy_above_that_mixture_meV_per_atom": 166}, "structure": {"cell": {"a": 7.987, "b": 14.223, "c": 13.291, "beta": 95.98}, "sites": [["Zn", "4e", 0, 0.0411, 0.25], ["C", "8f", 0.0093, 0.2735, 0.475], ["C", "8f", 0.0125, 0.3299, 0.3915], ["C", "8f", 0.0785, 0.4147, 0.1171], ["C", "8f", 0.0854, 0.3012, 0.9463], ["C", "8f", 0.1672, 0.4404, 0.0393], ["N", "8f", 0.0997, 0.2495, 0.8644], ["N", "8f", 0.1682, 0.3847, 0.9567], ["H", "8f", 0.038, 0.187, 0.8569], ["H", "8f", 0.0781, 0.2079, 0.4822], ["H", "8f", 0.087, 0.3076, 0.3322], ["H", "8f", 0.0804, 0.4601, 0.1824], ["H", "8f", 0.1617, 0.2745, 0.807], ["H", "8f", 0.2342, 0.4084, 0.8999], ["H", "8f", 0.2399, 0.5044, 0.0377], ["Cl", "8f", 0.1021, 0.0511, 0.6312], ["Cl", "8f", 0.223, 0.1325, 0.3053]], "relaxed_in": "r²SCAN+rVV10", "before_relaxation": {"source": "a measured one from the Crystallography Open Database", "space_group": "C2/c", "cell": {"a": 8.352, "b": 14.198, "c": 13.913, "beta": 93.7}, "sites": [["Zn", "4e", 0, 0.0394, 0.25], ["C", "8f", 0.0048, 0.2775, 0.4791], ["C", "8f", 0.0049, 0.3309, 0.3978], ["C", "8f", 0.085, 0.4149, 0.1126], ["C", "8f", 0.0877, 0.3062, 0.944], ["C", "8f", 0.1707, 0.4418, 0.0376], ["N", "8f", 0.0979, 0.2573, 0.8635], ["N", "8f", 0.1702, 0.3884, 0.9558], ["H", "8f", 0.043, 0.203, 0.856], ["H", "8f", 0.0672, 0.2207, 0.4846], ["H", "8f", 0.067, 0.3107, 0.3459], ["H", "8f", 0.0839, 0.4521, 0.1702], ["H", "8f", 0.155, 0.278, 0.817], ["H", "8f", 0.228, 0.408, 0.91], ["H", "8f", 0.2304, 0.4972, 0.0419], ["Cl", "8f", 0.1, 0.0534, 0.6343], ["Cl", "8f", 0.2112, 0.1319, 0.3026]]}}, "measured": ["Measured at 298 K: a = 8.352 Å, b = 14.198 Å, c = 13.913 Å and β = 93.70° (Cai and Fu, Acta Crystallographica E, 2010; COD 2228434). The relaxed volume is 8.8% smaller. In the measured cell, the relaxed fractional coordinates put every atom but H within 0.12 Å of its measured place, and every H within 0.27 Å. A measured place of H is often rough, above all where it was found with X-rays, which hardly see H and put it too near the atom that it is bonded to."], "notes_on_the_results": {"notes": ["DFT reaches this structure both by itself and after a learned potential has taken the relaxation's first steps. No distortion of lower symmetry was looked for, except any that an order of spins or orbitals brings, so the crystal may be unstable against one.", "Its volume ends 9% smaller than in the measured structure from which it began. The calculation leaves out thermal and zero-point expansion.", "The strongest bonds, judged by their lengths, form separate C₅H₇N₂ and ZnCl₄ groups, and the shortest contact between those is H–Cl at 2.25 Å. Between atoms other than H it is C–C at 3.21 Å.", "No moments survive from a start with parallel spins.", "The band gap is indirect, from Γ to the zone-boundary point k = (0, 1, 0). The least direct gap lies at a point near k = (0.02, 0.35, −0.01). Here k is in the reciprocal axes of the conventional cell."]}, "run_times": {"relaxation_and_ground_state": ["The learned potential PET-MAD, first guess at the structure, which DFT may not use (66 atoms): 24 s on 4 vCPUs (Intel Xeon).", "r²SCAN+rVV10 single point, 2 runs (66 atoms, 18 k-points, spin-polarised): 14 to 44 s each on 16 vCPUs.", "r²SCAN+rVV10 relaxation, 5 runs (66 atoms): from 22 s (18 k-points, 2 steps) to 76 s (18 k-points, 13 steps) on 16 vCPUs (Intel Xeon), summing to 3.1 min.", "r²SCAN+rVV10 single point with band energies, 3 runs (66 atoms, 18 k-points): from 10 s (bands at 26 k-points) to 48 s (bands at 36 k-points) on 16 vCPUs, summing to 87 s.", "Together these used 90 vCPU-minutes."]}}